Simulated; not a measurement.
{"material": "amorphous Zn₅₂Si₃₀W₁₈ oxide", "family": "amorphous oxide semiconductors", "design": {"base": "Zn", "second": "W", "second_percent": 18, "third": "Si", "third_percent": 30, "fourth": null, "fourth_percent": 0}, "nominal_atomic_percent": {"O": 62.41, "Si": 11.28, "W": 6.77, "Zn": 19.55}, "method": "One cell of this glass, which learned potentials quenched from the melt and DFT then relaxed. One cell's values scatter about the glass's. Springs kept the hot anions from pairing. So fast a quench leaves more disorder than a real glass has, and the composition may really crystallise or unmix. VASP then calculated the cells in r²SCAN+rVV10 at one k-point, without spin. A cell counts as relaxed if no force is over 0.15 eV/Å. A learned potential proposes how the ions follow a strain or a field, and directions in which it slides are pinned. That can leave one cell's modulus a fifth too high. The moduli are Voigt's averages, an upper bound. Neighbours are counted within 1.32 times the cation's usual distance to its three nearest anions, and their means are over the cations. The mean bond length averages each kind of bond's median. The formation energy is from the elements' crystals and molecules, whose runs had their own cutoff and k-meshes, with no correction. The electrons' responses are plain r²SCAN's. The spectrum is of independent electrons on a finer mesh, with the empty bands raised by HSE06's shift. Tauc's line is fitted where α is 30,000 to 200,000 per cm, and no gap is given where it ends well below the cells' lowest transitions. The index is at 633 nm, from ε∞ in a finite field, with that spectrum's dispersion.", "check_against_measurements": {"summary": "Against measurements on dense films and bulk glasses of oxides and oxynitrides, this method's mean error, and its root-mean-square error in a change, were: density 1% low and 5% (45 cases); Young's modulus 18% low and 21% (29 cases); index 1% high and 3% (34 cases); dielectric constant κ 3% low and 37% (76 cases); Tauc gap 13% low and 23% (31 cases, and 1 with no value). Over amorphous materials of all sorts, they were 1% high and 2% for 50 bond lengths, and 1% high and 13% for 53 coordination numbers. No formation energy or thermal conductivity was compared.", "properties": {"density": {"bar": "met", "least_change_taken_as_resolved": "12%"}, "Young's modulus": {"bar": "missed, with an error in a change of 21% (23% among films), against a bar of 11% and 64% for predicting no change", "least_change_taken_as_resolved": "26%"}, "refractive index": {"bar": "missed, with an error in a change of 4.1% among films, against a bar of 3.5% and 19% for predicting no change", "least_change_taken_as_resolved": "7%"}, "dielectric constant κ": {"bar": "missed, with an error in a change of 37% (45% among films), against a bar of 15% and 90% for predicting no change", "least_change_taken_as_resolved": "57%"}, "mean bond length": {"bar": "missed, with an error in a change of 2.7% among films, against a bar of 2% and 22% for predicting no change", "least_change_taken_as_resolved": "4%"}, "mean coordination number": {"bar": "missed, with an error in a change of 13% (15% among films), against a bar of 10% and 69% for predicting no change", "least_change_taken_as_resolved": "17%"}}}, "atoms_in_the_cell": {"O": 63, "Si": 11, "W": 7, "Zn": 20}, "density_g_per_cm3": 4.687, "youngs_modulus_gpa": 72.349, "mean_coordination": 4.395, "mean_bond_length_angstrom": 1.866, "formation_energy_ev_per_atom": -2.214, "static_dielectric_constant": 8.178, "refractive_index": 1.798, "tauc_gap_ev": 4.328, "bulk_modulus_gpa": 61.024, "shear_modulus_gpa": 27.775, "electronic_dielectric_constant": 3.126, "hse06_gap_between_levels_at_gamma_ev": 4.312, "failures": [], "structure_from_the_learned_potential": {"cubic_cell_side_angstrom": 11.195, "positions_angstrom": {"O": [[5.442, 10.946, 4.16], [1.403, 7.918, 4.658], [1.862, 5.05, 0.174], [1.064, 1.594, 6.111], [9.783, 9.23, 1.806], [0.179, 2.969, 9.248], [5.359, 1.035, 1.747], [1.964, 1.082, 3.259], [7.086, 1.654, 3.708], [2.678, 3.523, 8.041], [9.025, 9.701, 8.877], [1.69, 3.588, 2.762], [4.248, 2.083, 6.453], [3.853, 9.092, 8.493], [5.289, 3.107, 0.045], [3.768, 10.734, 10.369], [7.365, 0.523, 11.053], [10.114, 4.325, 1.839], [3.133, 2.103, 1.104], [2.304, 10.415, 5.468], [0.507, 5.883, 8.656], [7.965, 9.185, 0.034], [1.451, 8.678, 8.341], [0.559, 1.811, 1.096], [7.433, 4.47, 1.599], [9.199, 0.831, 2.215], [1.464, 9.564, 10.834], [9.054, 5.129, 10.764], [9.533, 8.672, 6.166], [11.19, 5.11, 4.852], [8.429, 0.353, 5.884], [7.237, 10.527, 2.316], [9.982, 3.353, 6.678], [2.348, 7.503, 0.962], [5.368, 10.884, 7.046], [4.485, 8.572, 5.932], [0.137, 7.058, 2.247], [6.402, 9.465, 9.166], [3.276, 4.38, 5.49], [7.982, 7.276, 9.535], [10.083, 11.167, 0.005], [8.805, 6.693, 1.616], [1.054, 0.344, 9.285], [2.39, 6.043, 3.3], [2.995, 0.366, 7.953], [3.745, 8.465, 3.09], [9.454, 7.714, 3.926], [8.493, 5.074, 8.194], [1.3, 9.532, 2.561], [5.31, 1.505, 8.856], [2.77, 6.737, 9.617], [4.387, 6.056, 0.514], [10.522, 2.275, 4.072], [7.61, 6.297, 5.844], [10.874, 10.742, 4.608], [6.869, 8.242, 3.972], [4.914, 3.49, 2.655], [5.178, 4.238, 7.521], [8.384, 4.147, 4.401], [7.069, 8.98, 6.502], [5.707, 7.088, 7.871], [6.559, 5.03, 9.862], [2.306, 6.756, 6.936]], "Si": [[9.844, 7.696, 2.327], [4.459, 0.923, 7.586], [1.673, 7.007, 8.413], [6.257, 0.464, 2.959], [8.019, 5.665, 9.617], [3.807, 3.649, 6.841], [2.925, 6.3, 11.193], [4.684, 2.463, 1.366], [8.858, 5.134, 1.191], [1.823, 2.181, 2.015], [7.896, 8.883, 9.629]], "W": [[10.024, 3.778, 4.985], [2.33, 10.187, 9.432], [8.017, 7.898, 5.281], [8.48, 10.782, 0.865], [5.34, 8.768, 7.569], [2.116, 7.921, 2.749], [1.231, 0.424, 4.813]], "Zn": [[10.941, 8.728, 4.906], [11.143, 1.45, 10.433], [5.538, 3.384, 9.319], [1.803, 5.845, 5.286], [5.142, 9.058, 4.157], [10.164, 2.433, 2.02], [2.523, 8.563, 6.2], [6.906, 3.502, 3.204], [0.225, 9.98, 1.011], [9.049, 0.728, 4.145], [6.593, 0.176, 5.681], [1.545, 4.352, 9.585], [8.942, 10.285, 7.16], [5.86, 4.976, 0.517], [5.672, 0.011, 10.11], [10.318, 4.408, 8.333], [1.524, 1.88, 8.02], [0.826, 5.175, 1.931], [6.659, 5.418, 7.31], [3.392, 4.352, 3.509]]}}, "structure_relaxed_by_dft": {"cubic_cell_side_angstrom": 11.149, "positions_angstrom": {"O": [[5.272, 10.939, 4.117], [1.423, 7.891, 4.641], [1.891, 5.043, 0.166], [1.141, 1.606, 6.04], [9.723, 9.244, 1.886], [0.189, 2.962, 9.213], [5.29, 1.05, 1.683], [2.047, 1.074, 3.211], [6.934, 1.654, 3.747], [2.691, 3.484, 8.001], [8.966, 9.719, 8.89], [1.645, 3.559, 2.74], [4.264, 2.033, 6.412], [3.823, 9.079, 8.505], [5.297, 3.126, 0.002], [3.666, 10.716, 10.394], [7.299, 0.518, 11.015], [10.097, 4.327, 1.839], [3.092, 2.173, 1.011], [2.376, 10.363, 5.417], [0.506, 5.843, 8.612], [7.926, 9.117, 0.098], [1.438, 8.631, 8.2], [0.539, 1.733, 1.098], [7.423, 4.459, 1.58], [9.093, 0.86, 2.229], [1.355, 9.461, 10.727], [9.056, 5.123, 10.706], [9.521, 8.598, 6.22], [11.14, 5.073, 4.861], [8.333, 0.284, 5.812], [7.131, 10.498, 2.314], [9.937, 3.254, 6.666], [2.364, 7.498, 0.953], [5.382, 10.816, 7.002], [4.494, 8.492, 5.945], [0.149, 7.081, 2.224], [6.346, 9.424, 9.2], [3.27, 4.323, 5.437], [7.973, 7.267, 9.491], [9.995, 11.135, 0.006], [8.779, 6.69, 1.605], [0.999, 0.326, 9.2], [2.36, 6.009, 3.257], [2.972, 0.33, 7.913], [3.774, 8.374, 3.091], [9.435, 7.638, 3.956], [8.512, 5.102, 8.111], [1.338, 9.544, 2.534], [5.26, 1.468, 8.846], [2.752, 6.75, 9.561], [4.416, 6.075, 0.454], [10.512, 2.23, 4.047], [7.51, 6.23, 5.762], [10.867, 10.679, 4.601], [6.901, 8.369, 4.034], [4.886, 3.508, 2.596], [5.184, 4.188, 7.453], [8.353, 4.092, 4.382], [7.077, 8.84, 6.633], [5.637, 7.023, 7.928], [6.582, 4.997, 9.774], [2.34, 6.659, 6.893]], "Si": [[9.798, 7.69, 2.352], [4.446, 0.877, 7.56], [1.667, 6.963, 8.342], [6.134, 0.476, 2.934], [8.034, 5.66, 9.547], [3.806, 3.601, 6.787], [2.938, 6.306, 11.127], [4.646, 2.494, 1.305], [8.847, 5.132, 1.178], [1.816, 2.162, 1.977], [7.857, 8.867, 9.636]], "W": [[9.992, 3.719, 4.976], [2.293, 10.132, 9.38], [8.007, 7.858, 5.322], [8.408, 10.742, 0.893], [5.333, 8.715, 7.592], [2.117, 7.91, 2.738], [1.292, 0.41, 4.757]], "Zn": [[10.915, 8.678, 4.945], [11.061, 1.435, 10.371], [5.532, 3.359, 9.245], [1.8, 5.803, 5.242], [5.109, 9.047, 4.191], [10.117, 2.429, 2.018], [2.528, 8.52, 6.205], [6.884, 3.492, 3.181], [0.212, 9.975, 1.008], [9.071, 0.614, 4.129], [6.475, 0.39, 5.584], [1.588, 4.314, 9.543], [8.836, 10.25, 7.156], [5.878, 4.99, 0.485], [5.577, 11.147, 10.144], [10.308, 4.387, 8.275], [1.497, 1.857, 7.977], [0.839, 5.182, 1.914], [6.624, 5.41, 7.281], [3.36, 4.32, 3.471]]}}, "run_times": ["melt and quench on the learned potential PET-MAD-S 1.6 (with VASP's single points, to correct its pressure), 6 runs (99 to 101 atoms): 1,908 to 5,540 s each on 16 vCPUs (AMD EPYC, Intel Xeon).", "r²SCAN+rVV10 relaxation in VASP, 6 runs (99 to 101 atoms): 859 to 11,840 s each on 16 vCPUs (AMD EPYC, Intel Xeon).", "r²SCAN response to a field in VASP, 4 runs (99 to 101 atoms): 1,280 to 3,815 s each on 16 vCPUs (AMD EPYC, Intel Xeon).", "r²SCAN+rVV10 force constants in VASP, 4 runs (99 to 101 atoms): 1,350 to 2,319 s each on 16 vCPUs (AMD EPYC, Intel Xeon).", "r²SCAN+rVV10 elastic constants in VASP, 6 runs (99 to 101 atoms): 1,709 to 2,323 s each on 16 vCPUs (AMD EPYC, Intel Xeon).", "HSE06 levels in VASP, 4 runs (99 to 101 atoms): 198 to 301 s each on 16 vCPUs (AMD EPYC, Intel Xeon).", "r²SCAN optical spectrum in VASP, 4 runs (99 to 101 atoms): 1,194 to 1,649 s each on 16 vCPUs (AMD EPYC, Intel Xeon).", "r²SCAN response to a field in VASP (again, by damped steps, as the Born charges had missed their sum rule) (100 atoms): 4,837 s on 16 vCPUs (AMD EPYC)."]}